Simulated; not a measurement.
{"formula": "BaNi(PO4)2", "space_group": "C2/m", "property": "band gap under pressure", "method": {"name": "r²SCAN+U (U = 2.4 eV on Ni), from cells of slightly less and more volume with the shape and atoms relaxed, at 0 K", "program": "dft", "known_error": "In our tests of r²SCAN on nine mostly stiff crystals without moments, the gap's dE/d ln V was on average 1.0 eV from the measured one and its dE/dP 7 meV per GPa, though a soft crystal's error per GPa can be many times that."}, "notes": ["The remaining notes are on the crystal's structure and ground state.", "In a compound of low-spin Fe, Co or Ni without moments, the gap in r²SCAN+U can be too wide as well as too narrow."], "caution": "Some of these results are doubtful; see the notes after them.", "structure": {"cell": {"a": 7.827, "b": 5.102, "c": 7.645, "beta": 95.51}, "sites": [["Ba", "2a", 0, 0, 0], ["Ni", "2c", 0, 0, 0.5], ["P", "4i", 0.3724, 0, 0.688], ["O", "4i", 0.2349, 0, 0.5337], ["O", "4i", 0.3196, 0, 0.874], ["O", "8j", 0.0106, 0.2527, 0.3233]], "relaxed_in": "r²SCAN+U (U = 2.4 eV on Ni)", "starting_structure": "a calculated one from the Alexandria database"}, "values": {"gap_slope_with_pressure_meV_per_GPa": -8.1, "gap_slope_with_log_volume_eV": 0.57, "least_direct_gap_slope_with_log_volume_eV": null, "hydrostatic_bulk_modulus_GPa": 70.2}, "ground_state": {"method": "r²SCAN+U", "program": "dft", "energy_above_hull_meV_per_atom": 127, "band_gap_eV": 0.99, "magnetic_order": "none", "kind_of_order_is_decided_in_this_method": false}, "notes_on_the_results": {"notes": ["With 2% less and more volume (steps of 0.02 in ln V), and the shape and atoms relaxed, the pressure changes by +1.45 and −1.36 GPa, which is a bulk modulus of 70.2 GPa. Each 1% of volume changes a by 0.48%, b by 0.09% and c by 0.39%, and the angles too.", "The r²SCAN+U gap changes by −14 meV when squeezed and by +9 meV when stretched, so dE/d ln V is 0.57 eV and dE/dP is −8.1 meV per GPa.", "The least direct gap changes by +23 meV when squeezed and by −37 meV when stretched. Those make no single slope. The squeezed side alone gives a dE/d ln V of −1.15 eV and the stretched side −1.84, and neither counts as a result.", "A slope of under 1 eV in the volume is within the method's error, so even its sign is unsure.", "The remaining notes are on the crystal's structure and ground state.", "A rougher run with a net moment of 2 μB held in the primitive cell lay 41 meV per atom lower, so a state with moments probably lies lower."]}, "run_times": {"this_property": ["r²SCAN+U relaxation in a fixed cell, 7 runs (12 atoms, 256 k-points): from 11 s (3 steps) to 20 s (6 steps) on 16 vCPUs (AMD EPYC), summing to 1.9 min.", "r²SCAN+U single point with band energies, 3 runs (12 atoms, 256 k-points, bands at 42 k-points): 9 to 12 s each on 16 vCPUs (AMD EPYC), summing to 30 s.", "Together these used 38 vCPU-minutes."]}}